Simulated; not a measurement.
{"formula": "SnP2S6", "space_group": "R3", "property": "Seebeck coefficient against doping and temperature", "of": {"carriers": "holes"}, "method": {"name": "Boltzmann equation at a constant relaxation time, on r²SCAN's bands with spin–orbit coupling and without rVV10", "program": "The DFT code and BoltzTraP2 26.3.1", "known_error": "In our only tests with gaps over 1 eV in r²SCAN, on three oxides and TiCoSb, whose gaps reach 2.2 eV, it fell short of all 14 measured coefficients, typically by a third."}, "notes": ["BoltzTraP2 interpolated the bands from 315 k-points that symmetry leaves distinct, and misses further points near the edges by about 1 meV.", "Each mass is that of one parabolic band with as many holes and the same conductivity or Seebeck coefficient.", "While one sign of carrier conducts, the coefficient depends on how the relaxation time changes with energy, and not on its length. The second set of values has scattering in proportion to the density of states, which in doped crystals missed measurements by more, nearly always falling short, and sometimes had the wrong sign.", "Doping only moves the Fermi level in the static crystal's bands, which is crude at 10²¹ per cm³. Phonon drag and polarons are left out, and whether the crystal can be so doped or so heated isn't calculated.", "The remaining notes are on the crystal's structure and ground state.", "The gap in r²SCAN+rVV10 is typically 20 to 30% too narrow, by our tests."], "caution": "Some of these results are doubtful; see the notes after them.", "structure": {"cell": {"a": 6.017, "c": 19.484}, "sites": [["Sn", "3a", 0, 0, 0], ["P", "3a", 0, 0, 0.2757], ["P", "3a", 0, 0, 0.3896], ["S", "9b", 0.0122, 0.3393, 0.0845], ["S", "9b", 0.0132, 0.676, 0.9148]], "relaxed_in": "r²SCAN+rVV10", "starting_structure": "a calculated one from the Materials Project"}, "values": {"net_doping_per_cm3": [1e+18, 1e+19, 1e+20, 1e+21], "seebeck_coefficient_microvolt_per_K": {"300 K": [650, 452, 256, 99], "600 K": [747, 549, 352, 171], "900 K": [794, 597, 399, 206]}, "seebeck_coefficient_with_scattering_by_density_of_states_microvolt_per_K": {"300 K": [612, 414, 216, 27], "600 K": [686, 487, 290, 105], "900 K": [732, 543, 346, 158]}, "seebeck_coefficient_by_axis_microvolt_per_K": {"a": {"300 K": [648, 450, 254, 95], "600 K": [744, 546, 349, 168], "900 K": [792, 595, 398, 205]}, "c": {"300 K": [879, 680, 476, 214], "600 K": [840, 642, 441, 222], "900 K": [827, 633, 434, 225]}}, "conductivity_over_relaxation_time_1e18_per_ohm_m_s": {"300 K": [0.024, 0.23, 2.3, 18], "600 K": [0.017, 0.17, 1.7, 15], "900 K": [0.014, 0.14, 1.4, 12]}, "conductivity_over_relaxation_time_by_axis_1e18_per_ohm_m_s": {"a": {"300 K": [0.035, 0.35, 3.4, 26], "600 K": [0.025, 0.25, 2.5, 21], "900 K": [0.02, 0.2, 1.9, 18]}, "c": {"300 K": [0.00058, 0.0058, 0.066, 1.8], "600 K": [0.0016, 0.016, 0.16, 1.9], "900 K": [0.0017, 0.017, 0.17, 1.7]}}, "undoped_seebeck_coefficient_microvolt_per_K": {"900 K": -106}, "undoped_seebeck_coefficient_with_scattering_by_density_of_states_microvolt_per_K": {"900 K": -737}, "undoped_seebeck_coefficient_by_axis_microvolt_per_K": {"a": {"900 K": -43}, "c": {"900 K": -654}}, "undoped_conductivity_over_relaxation_time_1e18_per_ohm_m_s": {"900 K": 0.00067}, "undoped_conductivity_over_relaxation_time_by_axis_1e18_per_ohm_m_s": {"a": {"900 K": 0.0009}, "c": {"900 K": 0.0002}}, "undoped_carriers_of_each_sign_per_cm3": {"900 K": 2.1e+16}, "fermi_level_below_the_valence_band_top_eV": {"300 K": [-0.14, -0.08, -0.02, 0.08], "600 K": [-0.34, -0.22, -0.1, 0.04], "900 K": [-0.56, -0.38, -0.2, -0.01]}, "conductivity_mass_in_electron_masses": {"300 K": [1.2, 1.2, 1.2, 1.5], "600 K": [1.6, 1.6, 1.6, 1.9], "900 K": [2.1, 2.1, 2.1, 2.3]}, "seebeck_mass_in_electron_masses": {"300 K": [3.4, 3.4, 3.3, 3.6], "600 K": [3.6, 3.6, 3.6, 3.7], "900 K": [3.4, 3.4, 3.4, 3.4]}, "highest_power_factor_over_relaxation_time_1e10_W_per_m_K2_s": {"300 K": 19, "600 K": 43, "900 K": 53}, "doping_at_that_power_factor_per_cm3": {"300 K": 4e+20, "600 K": 1e+21, "900 K": 1e+21}, "seebeck_coefficient_at_that_power_factor_microvolt_per_K": {"300 K": 156, "600 K": 171, "900 K": 206}, "gap_of_these_bands_eV": 1.58}, "ground_state": {"method": "r²SCAN+rVV10", "program": "dft", "energy_above_hull_meV_per_atom": 0, "magnetic_order": "none"}, "notes_on_the_results": {"notes": ["The bands have a gap of 1.58 eV, against a gap of 1.58 eV without spin–orbit coupling.", "Within 0.3 eV of their top, the valence bands have maxima at a point near k = (0.67, −0.33, 0.42) (2 valleys), at the zone-boundary point k = (0, 0.5, 1) (3 valleys, in one spin–orbit branch, 0.09 eV lower) and at a point near k = (0.6, −0.38, 1.06) (2 valleys, 0.11 eV lower). Here k is in the reciprocal axes of the conventional cell. Valleys with a barrier of under 15 meV between them count as one. Where the coupling parts the spins, a valley that is named for a point may lie beside it.", "The undoped values hang on the gap, and the coefficient above all on the assumption that electrons and holes have the same relaxation time. At 900 K they hold only for a perfect crystal, since a real one's defects can outnumber so few carriers. At 900 K the coefficient can be tens of μV/K off, since the sums count no state over 18 kT from the Fermi level. At 300 and 600 K the gap is too wide for the sums to give them.", "The values without an axis are for grains of all orientations side by side. It can conduct under 5% as well along c as it does at best, so the coefficient there is of little use.", "The highest power factor is sought among the dopings of 10¹⁷ to 10²¹ per cm³ that give the coefficient the carriers' own sign, and leave the Fermi level within 0.5 eV of the gap. At 600 and 900 K it is still rising at one of those limits."]}, "run_times": {"this_property": ["r²SCAN single point, 2 runs (9 atoms): 7 s (4×4×4 k-mesh) and 12 s (200 k-points) on 4 vCPUs (AMD EPYC).", "r²SCAN single point with band energies, 3 runs (9 atoms, 4×4×4 k-mesh): from 12 s (bands at 47 k-points) to 16 s (bands at 64 k-points) on 4 vCPUs (AMD EPYC), summing to 42 s.", "r²SCAN+SOC single point with band energies, 3 runs (9 atoms, 4×4×4 k-mesh): from 8 s (bands at 36 k-points) to 24 s (bands at 149 k-points) on 16 vCPUs (AMD EPYC), summing to 49 s.", "BoltzTraP2, band interpolation and Boltzmann transport (9 atoms, 12 bands, 315 irreducible k-points): 10 s on 4 vCPUs (AMD EPYC).", "BoltzTraP2, band interpolation and search for valleys (9 atoms, 12 bands, 315 irreducible k-points): 4 s on 4 vCPUs (Intel Xeon).", "Together these used 18 vCPU-minutes."]}}